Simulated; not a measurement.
{"series": "Zn adatoms on faces of Ag", "what_changes": "the face", "about": "These values are gathered from the members' own records, and the series may have further members that aren't given here. A pair of members is compared in the methods that have both. The methods disagree on it if two put it in opposite orders, each by more than any stated margin, and it's otherwise too close to tell if one is within that margin. Signs are counted likewise. A percentage is null where the mean size is within the margin. Agreement between methods doesn't show that they're right.", "quantities": [{"quantity": "barrier for hopping, in the easiest direction, in eV", "methods_and_checks": ["Plane-wave PAW in the DFT code. Sites and paths were searched on a learned potential that was corrected to each member's first method, and were converged in every semilocal one, while any hybrid's values are single points. A barrier for hopping is the highest saddle on the lowest route that was found from the adatom's lowest site to a copy of it, less that site's energy. On flat faces, mostly of metals, r²SCAN+rVV10's barriers have a median error of 26% against 87 measurements, which misses our mark of 20%."], "members": [{"member": "Ag(100)", "r²SCAN+rVV10": 0.373, "PBEsol": 0.407, "RPBE": 0.219}, {"member": "Ag(110)", "r²SCAN+rVV10": 0.197, "PBEsol": 0.216, "RPBE": 0.15}, {"member": "Ag(111)", "r²SCAN+rVV10": 0.066, "PBEsol": 0.074, "RPBE": 0.038}], "agreement": {"margin": 0.02, "all methods": {"on_each_member's_sign": {"agree": 3, "disagree": 0}, "on_each_pair's_order": {"agree": 3, "disagree": 0}}, "PBEsol against r²SCAN+rVV10": {"on_each_member's_sign": {"agree": 3, "disagree": 0}, "on_each_pair's_order": {"agree": 3, "disagree": 0}, "mean_difference": 0.0203, "mean_absolute_difference_as_percent_of_the_mean_size": 9.6, "mean_absolute_difference_in_changes_between_members_as_percent_of_their_mean_size": 8.5}, "RPBE against r²SCAN+rVV10": {"on_each_member's_sign": {"agree": 3, "disagree": 0}, "on_each_pair's_order": {"agree": 3, "disagree": 0}, "mean_difference": -0.0763, "mean_absolute_difference_as_percent_of_the_mean_size": 36.0, "mean_absolute_difference_in_changes_between_members_as_percent_of_their_mean_size": 41.0}}}, {"quantity": "barrier for exchange with a surface atom, in eV", "methods_and_checks": ["Plane-wave PAW in the DFT code. Sites and paths were searched on a learned potential that was corrected to each member's first method, and were converged in every semilocal one, while any hybrid's values are single points. In an exchange the adatom takes a surface atom's place, and that atom becomes the adatom. On flat faces, mostly of metals, r²SCAN+rVV10's barriers have a median error of 26% against 87 measurements, which misses our mark of 20%."], "members": [{"member": "Ag(100)", "r²SCAN+rVV10": 0.509, "PBEsol": 0.558, "RPBE": 0.323}, {"member": "Ag(110)", "r²SCAN+rVV10": 0.214, "PBEsol": 0.247, "RPBE": 0.161}], "agreement": {"margin": 0.02, "all methods": {"on_each_member's_sign": {"agree": 2, "disagree": 0}, "on_each_pair's_order": {"agree": 1, "disagree": 0}}, "PBEsol against r²SCAN+rVV10": {"on_each_member's_sign": {"agree": 2, "disagree": 0}, "on_each_pair's_order": {"agree": 1, "disagree": 0}, "mean_difference": 0.041, "mean_absolute_difference_as_percent_of_the_mean_size": 11.3, "mean_absolute_difference_in_changes_between_members_as_percent_of_their_mean_size": 5.4}, "RPBE against r²SCAN+rVV10": {"on_each_member's_sign": {"agree": 2, "disagree": 0}, "on_each_pair's_order": {"agree": 1, "disagree": 0}, "mean_difference": -0.119, "mean_absolute_difference_as_percent_of_the_mean_size": 33.1, "mean_absolute_difference_in_changes_between_members_as_percent_of_their_mean_size": 45.1}}}, {"quantity": "adsorption energy, in eV", "methods_and_checks": ["Plane-wave PAW in the DFT code. Sites and paths were searched on a learned potential that was corrected to each member's first method, and were converged in every semilocal one, while any hybrid's values are single points. An adsorption energy is from the clean slab and the free atom, and is negative where the atom binds. Against 26 measured adsorption energies of metal atoms, nearly all on metals, r²SCAN+rVV10's median error is 26% (0.53 eV; always guessing the measured median gives 15%), and it binds too strongly in 21. That misses our mark of 10%."], "members": [{"member": "Ag(100)", "r²SCAN+rVV10": -1.362, "PBEsol": -1.34, "RPBE": -0.556}, {"member": "Ag(110)", "r²SCAN+rVV10": -1.592, "PBEsol": -1.565, "RPBE": -0.691}, {"member": "Ag(111)", "r²SCAN+rVV10": -1.082, "PBEsol": -1.11, "RPBE": -0.347}], "agreement": {"margin": 0.02, "all methods": {"on_each_member's_sign": {"agree": 3, "disagree": 0}, "on_each_pair's_order": {"agree": 3, "disagree": 0}}, "PBEsol against r²SCAN+rVV10": {"on_each_member's_sign": {"agree": 3, "disagree": 0}, "on_each_pair's_order": {"agree": 3, "disagree": 0}, "mean_difference": 0.007, "mean_absolute_difference_as_percent_of_the_mean_size": 1.9, "mean_absolute_difference_in_changes_between_members_as_percent_of_their_mean_size": 10.8}, "RPBE against r²SCAN+rVV10": {"on_each_member's_sign": {"agree": 3, "disagree": 0}, "on_each_pair's_order": {"agree": 3, "disagree": 0}, "mean_difference": 0.814, "mean_absolute_difference_as_percent_of_the_mean_size": 60.5, "mean_absolute_difference_in_changes_between_members_as_percent_of_their_mean_size": 32.5}}}]}